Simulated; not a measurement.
{"formula": "Ba2Ag4SbAs3", "space_group": "P-4m2", "property": "plasma frequency and Fermi velocity", "method": {"name": "r²SCAN", "program": "The DFT code and BoltzTraP2 26.3.1", "known_error": "In our tests on 28 metals, its plasma frequencies missed the measured ones by 13% in the median and were mostly too high, most of all in the magnets Fe and FeSn, at 1.7 and 2.6 times the measured."}, "notes": ["BoltzTraP2 interpolated the bands from 225 irreducible k-points. The sums over the Fermi surface are at 300 K, without spin–orbit coupling. The plasma frequency is Drude's, unscreened. All electrons are taken to have one mean free path λ, which isn't calculated. Correlations that make electrons heavier are left out."], "values": {"plasma_frequency_eV": 3.89, "rms_fermi_velocity_1e5_m_per_s": 6.74, "resistivity_times_mean_free_path_1e-16_ohm_m2": 23.5, "lowest_plasma_frequency_eV": 1.34, "highest_plasma_frequency_eV": 4.67, "resistivity_times_mean_free_path_along_best_axis_1e-16_ohm_m2": 16.5, "resistivity_times_mean_free_path_along_worst_axis_1e-16_ohm_m2": 149}, "structure": {"cell": {"a": 4.631, "c": 11.355}, "sites": [["Ba", "2g", 0, 0.5, 0.2362], ["Ag", "1a", 0, 0, 0], ["Ag", "1b", 0.5, 0.5, 0], ["Ag", "2g", 0, 0.5, 0.6393], ["Sb", "1c", 0.5, 0.5, 0.5], ["As", "1d", 0, 0, 0.5], ["As", "2g", 0, 0.5, 0.8685]], "relaxed_in": "r²SCAN", "starting_structure": "a calculated one from the Alexandria database"}, "ground_state": {"method": "r²SCAN", "program": "dft", "energy_above_hull_meV_per_atom": 37, "magnetic_order": "none"}, "notes_on_the_results": {"notes": ["The plasma frequency is 4.67 eV in the ab plane and 1.34 along c, with a root mean square of 3.89. On their own k-mesh, these sums have 0.31 states per eV and atom at the Fermi level.", "The resistivity times λ is 16.5 × 10⁻¹⁶ Ω m² in the ab plane and 149 along c, with a harmonic mean of 23.5."]}, "run_times": {"this_property": ["r²SCAN single point with band energies (10 atoms, 196 k-points, bands at 40 k-points): 34 s on 4 vCPUs (AMD EPYC).", "r²SCAN single point with band energies, 4 runs (10 atoms, 196 k-points): from 17 s (bands at 92 k-points) to 50 s (bands at 320 k-points) on 16 vCPUs (AMD EPYC), summing to 2.2 min.", "BoltzTraP2, band interpolation and Boltzmann transport, 3 runs (10 atoms, 6 bands): from 6 s (92 irreducible k-points) to 7 s (40 irreducible k-points) on 4 vCPUs (AMD EPYC), summing to 19 s.", "Together these used 38 vCPU-minutes."]}}